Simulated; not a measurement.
{"formula": "ZrTaMn2Ir2Al2", "space_group": "P-4m2", "property": "electric field gradients and quadrupole couplings", "method": {"name": "r²SCAN", "program": "dft", "known_error": "These runs use the DFT code's usual PAW data, as the ground state did."}, "notes": ["The gradients are for atoms at rest. Vzz is the tensor's principal value of largest size. A coupling is the size of eQVzz/h, for the isotope's tabulated quadrupole moment Q (Stone, IAEA, INDC(NDS)-0833, 2021). A site's number counts its element's sites in the structure's order.", "Spin–orbit coupling is left out, which can move the gradients at and beside Ta and Ir. In our tests it moved some heavy elements' by next to nothing, and Bi's in Bi₂Se₃ by over half.", "The gradients are those of the magnetic state, whose order, uneven filling of the orbitals or slight distortion can give a site a gradient or an asymmetry that the structure's symmetry forbids. Where it makes a site's atoms differ, the largest is given. An NQR line leaves out the hyperfine field of that order, which would split it.", "The remaining notes are on the crystal's structure and ground state.", "r²SCAN can give a metal moments that are too large, or that the real one lacks, and can choose the wrong order."], "caution": "Some of these results are doubtful; see the notes after them.", "structure": {"cell": {"a": 4.426, "c": 6.315}, "sites": [["Zr", "1a", 0, 0, 0], ["Ta", "1c", 0.5, 0.5, 0.5], ["Mn", "2g", 0, 0.5, 0.258], ["Ir", "2g", 0, 0.5, 0.7395], ["Al", "1b", 0.5, 0.5, 0], ["Al", "1d", 0, 0, 0.5]], "relaxed_in": "r²SCAN", "starting_structure": "a calculated one from the Open Quantum Materials Database"}, "values": {"sites": {"Zr": {"Vzz_1e21_V_per_m2": -0.26, "asymmetry": 0.0, "isotope": "91Zr", "quadrupole_coupling_size_MHz": 1.12, "highest_NQR_line_MHz": 0.335}, "Ta": {"Vzz_1e21_V_per_m2": 2.96, "asymmetry": 0.0, "isotope": "181Ta", "quadrupole_coupling_size_MHz": 227, "highest_NQR_line_MHz": 48.6}, "Mn": {"Vzz_1e21_V_per_m2": -2.11, "asymmetry": 0.59, "isotope": "55Mn", "quadrupole_coupling_size_MHz": 16.8, "highest_NQR_line_MHz": 4.76}, "Ir": {"Vzz_1e21_V_per_m2": -1.31, "asymmetry": 0.29, "Vzz_axis": "at right angles to c", "isotope": "191Ir", "quadrupole_coupling_size_MHz": 25.8, "highest_NQR_line_MHz": 13.1}, "Al1": {"Vzz_1e21_V_per_m2": 0.58, "asymmetry": 0.0, "isotope": "27Al", "quadrupole_coupling_size_MHz": 2.06, "highest_NQR_line_MHz": 0.617}, "Al2": {"Vzz_1e21_V_per_m2": -0.23, "asymmetry": 0.0, "isotope": "27Al", "quadrupole_coupling_size_MHz": 0.817, "highest_NQR_line_MHz": 0.245}}}, "ground_state": {"method": "r²SCAN", "program": "dft", "energy_above_hull_meV_per_atom": 85, "magnetic_order": "antiferromagnetic"}, "notes_on_the_results": {"notes": ["By Löwdin's projections in the DFT code, Ir's d orbitals hold 8.00 electrons, and dxy + dx²−y² − (dxz + dyz)/2 − dz² is −0.05, with z along the axis of Vzz. These counts move charge from anions to cations, so they compare only between sites with like neighbours, and to about 0.03 electron. A positive imbalance makes Vzz more positive, but uneven p orbitals, which aren't counted, often outweigh it.", "The gradient at Ir is less sure than the known error says.", "At Zr, Ta, Mn, Al1 and Al2, a coarser mesh of k-points may change the gradient by up to a quarter, or by 0.04 × 10²¹ V/m² where it is small."]}, "run_times": {"this_property": ["r²SCAN single point with electric field gradients (8 atoms, 3,042 k-points, spin-polarised): 2.6 min on 16 vCPUs (Intel Xeon).", "r²SCAN single point with electric field gradients on a coarser k-mesh as a check (8 atoms, 1,400 k-points, spin-polarised): 8.4 min on 4 vCPUs (Intel Xeon).", "r²SCAN single point (8 atoms, 720 k-points, spin-polarised): 51 s on 16 vCPUs (Intel Xeon).", "Together these used 89 vCPU-minutes."]}}